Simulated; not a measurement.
{"formula": "Sn3Ge", "space_group": "P-4m2", "property": "lattice thermal conductivity", "of": {"temperature_K": 300}, "method": {"name": "the phonons' Boltzmann equation with three-phonon, four-phonon and isotope scattering but none by electrons, and wave-like tunnelling between branches, on forces from r²SCAN", "program": "The DFT code, phono3py 4.13 and FourPhonon 1.3, with our own scripts for the force constants", "known_error": "In our test of r²SCAN near 300 K on 44 crystals that are bonded in three dimensions, it lay typically 13% above single crystals' measured values and 50% above polycrystals', and one in ten was off by a factor of 2. None of those was a metal or a magnet, or held hydrogen."}, "notes": ["The conductivity is the ordered model's. Scattering by disorder is left out, so the disordered alloy's may be several times lower, above all where it mixes unlike masses.", "The conductivity is a mean over directions, for the perfect lattice as it is at 0 K, whether or not that survives to this temperature.", "The force constants were fitted to the forces in 128 randomly displaced supercells, without the long-range forces of Born charges, which need a gap.", "In r²SCAN the crystal has no gap, or one of under 0.1 eV. Heat that electrons carry, which is most of a good metal's, is left out, and so is their scattering of phonons. In our test, InAs, InSb and black phosphorus, whose calculated gaps are under 0.1 eV, came within 13% of their measured conductivities. Cu, TiC and θ-TaN came within 15% of the lattice's part in published calculations that have that scattering, but W was 4 times as high. Al was about 2 to 3.5 times as high as published even without it. TiN, HfN, TaC and NbC, which were checked for their high values, were 4 to 9 times as high as published lattice parts.", "The strongest bonds set the cubic forces' share, which says little of a loosely held atom.", "The carriers' medians are weighted by the heat that each mode carries, and that of the free path needn't be the product of the other two. These medians follow whichever modes still carry the heat, so more scattering can raise them.", "Branches are counted from the lowest at each wavevector.", "The phonons' mesh has 3,757 wavevectors, and a listed mode's share of the heat is that of all its equivalent wavevectors together. The modes nearest Γ also stand for the longer waves that the mesh misses, so their shares, and those of the lowest frequencies, depend on the mesh.", "The grains' walls are taken to scatter every phonon.", "The heat capacity and the diffusivity too are the vibrations' alone.", "The supercells' electrons are smeared by 0.2 eV, which weakens any anomaly that comes from the Fermi surface.", "Wavevectors q are in the reciprocal axes of the conventional cell.", "The values leave out spin–orbit coupling.", "The remaining notes are on the crystal's structure and ground state.", "r²SCAN puts grey tin, the reference for Sn, about 0.1 eV per atom too far below white tin, the metal (against the real difference in Mehl et al., arXiv:2010.07168). So a metal's formation energy can be about 0.1 eV too high for each Sn atom, as our fit to measured intermetallics also finds, with a wide scatter. That changes its energy above the hull only where elemental Sn is a competing phase."], "values": {"conductivity_W_per_m_K": 18, "conductivity_by_axis_W_per_m_K": {"a": 19, "b": 19, "c": 17}, "isotopically_pure_conductivity_W_per_m_K": 19, "conductivity_in_100_nm_grains_W_per_m_K": 6.7, "lattice_thermal_diffusivity_mm2_per_s": 15, "isochoric_heat_capacity_MJ_per_m3_K": 1.24, "heat_carriers": {"median_free_path_nm": 270, "median_speed_km_per_s": 2.0, "median_lifetime_ps": 130, "percent_of_heat_capacity_that_carries_half_the_heat": 1.1}, "frequency_below_which_heat_is_carried_cm-1": {"50%": 34, "90%": 78}, "percent_of_heat_by_frequency_cm-1": {"0 to 20": 25, "20 to 40": 35, "40 to 60": 23, "60 to 80": 8, "80 to 100": 4, "100 to 120": 2, "over 120": 3}, "percent_of_heat_by_branch": {"1": 28, "2": 26, "3": 25, "4": 7, "5": 11, "6": 2, "7 to 12": 1}, "modes_that_carry_the_most_heat": [{"branch": 3, "at": "q = (1/17, 0, 0)", "equivalent_wavevectors": 4, "frequency_cm-1": 17, "speed_km_per_s": 3.9, "lifetime_ps": 680, "percent_of_heat": 3.8}, {"branch": 3, "at": "q = (1/17, 0, 1/13)", "equivalent_wavevectors": 8, "frequency_cm-1": 25, "speed_km_per_s": 4.1, "lifetime_ps": 330, "percent_of_heat": 3.3}, {"branch": 1, "at": "q = (1/17, 0, 1/13)", "equivalent_wavevectors": 8, "frequency_cm-1": 11, "speed_km_per_s": 1.9, "lifetime_ps": 1200, "percent_of_heat": 2.4}, {"branch": 1, "at": "q = (1/17, 0, 0)", "equivalent_wavevectors": 4, "frequency_cm-1": 8, "speed_km_per_s": 1.8, "lifetime_ps": 1900, "percent_of_heat": 2.3}, {"branch": 2, "at": "q = (1/17, 0, 1/13)", "equivalent_wavevectors": 8, "frequency_cm-1": 12, "speed_km_per_s": 2.0, "lifetime_ps": 850, "percent_of_heat": 2.1}, {"branch": 3, "at": "q = (1/17, 1/17, 1/13)", "equivalent_wavevectors": 8, "frequency_cm-1": 29, "speed_km_per_s": 3.8, "lifetime_ps": 260, "percent_of_heat": 2.0}, {"branch": 3, "at": "q = (0, 0, 1/13)", "equivalent_wavevectors": 2, "frequency_cm-1": 15, "speed_km_per_s": 3.7, "lifetime_ps": 820, "percent_of_heat": 1.8}, {"branch": 1, "at": "q = (1/17, 1/17, 1/13)", "equivalent_wavevectors": 8, "frequency_cm-1": 14, "speed_km_per_s": 2.1, "lifetime_ps": 750, "percent_of_heat": 1.7}], "heat_capacity_weighted_anharmonic_linewidth_percent_of_frequency": 0.64, "cubic_forces_at_classical_thermal_displacements_percent_of_harmonic": 16, "four_phonon_percent_of_heat_carrying_phonons_scattering": 15, "tunnelling_percent_of_conductivity": 0}, "structure": {"cell": {"a": 4.486, "c": 6.37}, "sites": [["Sn", "1a", 0, 0, 0], ["Sn", "2g", 0, 0.5, 0.266], ["Ge", "1c", 0.5, 0.5, 0.5]], "relaxed_in": "r²SCAN", "starting_structure": "an ordered model of a disordered alloy, made by putting other elements into a structure from the Materials Project or the Crystallography Open Database and relaxing it with the learned potential PET-OMat"}, "ground_state": {"method": "r²SCAN", "program": "dft", "energy_above_hull_meV_per_atom": 40, "magnetic_order": "none"}, "notes_on_the_results": {"notes": ["The conductivity would be 19% higher without four-phonon scattering, and 1% lower in the relaxation-time approximation.", "Our own correction for the longest sound waves, which phono3py's mesh samples poorly, gives 10% of the conductivity.", "A separate calculation of its harmonic spectrum, by frozen waves, found no imaginary mode at its own wavevectors."]}, "run_times": {"this_property": ["Drawing of randomly displaced supercells: 1 s on 4 vCPUs (AMD EPYC).", "r²SCAN single point, 120 runs: from 9 s (28 atoms, 16 k-points) to 52 s (32 atoms, 4×4×4 k-mesh) on 16 vCPUs (AMD EPYC), summing to 33 min.", "r²SCAN single point, 12 runs (16 atoms): from 19 s (3×3×3 k-mesh) to 29 s (36 k-points) on 4 vCPUs (AMD EPYC), summing to 5.2 min.", "phono3py and FourPhonon, phonon Boltzmann transport with three-phonon scattering and randomly sampled four-phonon processes, after a fit of force constants to given forces (4 atoms, 3,757 three-phonon q-points): 2.6 min on 16 vCPUs (AMD EPYC).", "Together these used 9.9 vCPU-hours."]}}